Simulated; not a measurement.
{"formula": "Ba2MnPuSe5", "space_group": "Cmc2_1", "property": "plasma frequency and Fermi velocity", "method": {"name": "r²SCAN+rVV10", "program": "The DFT code and BoltzTraP2 26.3.1", "known_error": "In our tests on 28 metals, its plasma frequencies missed the measured ones by 13% in the median and were mostly too high, most of all in the magnets Fe and FeSn, at 1.7 and 2.6 times the measured."}, "notes": ["BoltzTraP2 interpolated the bands from 204 irreducible k-points. The sums over the Fermi surface are at 300 K, without spin–orbit coupling. The plasma frequency is Drude's, unscreened. All electrons are taken to have one mean free path λ, which isn't calculated. Correlations that make electrons heavier are left out.", "In reality an actinide's 5f bands are much changed by spin–orbit coupling and by correlation, which are left out, so these figures are only a rough guide wherever those bands reach the Fermi level.", "These are the figures of the magnetic order that is given, and can change much with that order.", "The remaining notes are on the crystal's structure and ground state.", "A partly filled 5f shell has several states in r²SCAN, and a calculation can end in one that is up to 0.1 eV per atom above the lowest, with another gap and another ranking of the magnetic orders.", "r²SCAN puts the filled 5f levels of plutonium too high and the empty ones too low, which can close a gap, and then makes its magnetic order unreliable.", "r²SCAN+rVV10 can give a metal moments that are too large, or that the real one lacks, and can choose the wrong order."], "caution": "Some of these results are doubtful; see the notes after them.", "structure": {"cell": {"a": 4.343, "b": 18.401, "c": 13.163}, "sites": [["Ba", "4a", 0, 0.1134, 0], ["Ba", "4a", 0, 0.1242, 0.367], ["Mn", "4a", 0, 0.4437, 0.2525], ["Pu", "4a", 0, 0.2029, 0.6679], ["Se", "4a", 0, 0.0479, 0.6544], ["Se", "4a", 0, 0.2933, 0.0267], ["Se", "4a", 0, 0.3103, 0.3134], ["Se", "4a", 0, 0.3528, 0.6817], ["Se", "4a", 0, 0.5022, 0.4184]], "relaxed_in": "r²SCAN+rVV10", "starting_structure": "a calculated one from the Alexandria database"}, "values": {"plasma_frequency_eV": 0.49, "rms_fermi_velocity_1e5_m_per_s": 1.12, "resistivity_times_mean_free_path_1e-16_ohm_m2": 317, "lowest_plasma_frequency_eV": 0.13, "highest_plasma_frequency_eV": 0.59, "resistivity_times_mean_free_path_along_best_axis_1e-16_ohm_m2": 189, "resistivity_times_mean_free_path_along_worst_axis_1e-16_ohm_m2": null, "spin_polarisation_of_current_percent": 100}, "ground_state": {"method": "r²SCAN+rVV10", "program": "dft", "energy_above_hull_meV_per_atom": 8, "magnetic_order": "ferromagnetic", "kind_of_order_is_decided_in_this_method": false}, "notes_on_the_results": {"notes": ["The plasma frequency is 0.59 eV along a, 0.59 along c and 0.13 along b, with a root mean square of 0.49.", "The resistivity times λ is 189 × 10⁻¹⁶ Ω m² along a, 283 along c and 1600 along b, with a harmonic mean of 317. A product of over 999 isn't given as a value, since it is only rough, and the k-mesh's noise can make it far too low.", "The mean plasma frequency is 0.49 eV for the majority spin and 0.00 eV for the minority spin, which add in squares. In these sums the two spins have 0.21 and 0.00 states per eV and atom. With one relaxation time, the current's spin polarisation is 100%, in favour of the majority spin.", "A plasma frequency under 0.2 eV may be mostly the k-mesh's noise.", "In this method it has few carriers, whose number rests on a slight overlap of the bands, so these figures are only rough.", "The remaining notes are on the crystal's structure and ground state.", "The ground state's moments on plutonium are the spins alone, without the orbital moments that spin–orbit coupling brings. The real moments on plutonium, and their order, may be quite different, or they may vanish.", "The magnetic order is undecided, since the states that were compared may fill their orbitals differently.", "The ground state's bands, in r²SCAN+rVV10, touch or overlap only slightly, and that functional can close a real gap."]}, "run_times": {"this_property": ["r²SCAN+rVV10 single point with band energies, 5 runs (18 atoms, 180 k-points, spin-polarised): from 7.1 min (bands at 34 k-points) to 25 min (bands at 320 k-points) on 16 vCPUs (Intel Xeon), summing to 71 min.", "BoltzTraP2, band interpolation and Boltzmann transport, 3 runs (18 atoms, 10 bands): from 2 s (34 irreducible k-points) to 3 s (88 irreducible k-points) on 4 vCPUs (AMD EPYC), summing to 7 s.", "Together these used 19 vCPU-hours."]}}